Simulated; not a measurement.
{"formula": "CeGdCu2O2Se2", "space_group": "P4mm", "property": "a calculation that gave no result", "of": {"calculation": "an absorption spectrum", "settings": {"gap": "HSE06", "wavelength": 589, "thickness": 500}}, "method": {"name": "an absorption spectrum, for the crystal as relaxed in r²SCAN", "program": "dft"}, "notes": ["The remaining notes are on the crystal's structure and ground state.", "r²SCAN leaves the 4f electron of trivalent Ce at the Fermi level, which can make an insulator a metal. A partly filled 4f shell has several states in r²SCAN, and a calculation can end in one that is up to 0.1 eV per atom above the lowest. r²SCAN binds monovalent Cu in oxides too weakly against divalent Cu and the metal, by about 0.1 eV for each Cu atom in our test against measurement. So it makes Cu₂O unstable against CuO and Cu, though the real one is stable.", "Beside the open 4f shell of trivalent Ce, Eu or Yb, the gap in r²SCAN usually opens at the 4f levels, and was 4 to 8 times too narrow in our tests on five oxides.", "r²SCAN can choose the wrong magnetic order, or give one to a crystal that really has none."], "caution": "The crystal's structure or ground state is in some doubt; see the notes after the results.", "structure": {"cell": {"a": 3.962, "c": 8.763}, "sites": [["Ce", "1a", 0, 0, 0], ["Gd", "1b", 0.5, 0.5, 0.2715], ["Cu", "2c", 0.5, 0, 0.6347], ["O", "2c", 0.5, 0, 0.1427], ["Se", "1a", 0, 0, 0.4609], ["Se", "1b", 0.5, 0.5, 0.8093]], "relaxed_in": "r²SCAN", "starting_structure": "a calculated one from the Open Quantum Materials Database"}, "ground_state": {"method": "r²SCAN", "program": "dft", "energy_above_hull_meV_per_atom": 27, "magnetic_order": "ferrimagnetic", "kind_of_order_is_decided_in_this_method": false}, "notes_on_the_results": {"notes": ["The electrons settled in another state when the spectrum was calculated.", "The remaining notes are on the crystal's structure and ground state.", "The magnetic order is undecided, since the lowest states are too close to rank with confidence.", "A distortion to a lower symmetry shifts atoms by up to 0.02 Å, which is averaged out in the structure that is given."]}, "run_times": {"this_calculation": ["r²SCAN single point with independent-particle optics (8 atoms, 294 k-points, 1 k-point for the optics, 35 empty bands, spin-polarised): 3.1 min on 16 vCPUs (Intel Xeon)."]}}